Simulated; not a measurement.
{"property": "core-level binding energies and their shifts (XPS)", "surface": "bare monoclinic HfO₂(-111)", "species": "SiMeCl3 (trichloro(methyl)silane), after a reaction on the surface. It is split into CH3Cl2Si (bonded to the surface's Hf and O) and Cl (bonded to the surface's Hf). Within the adsorbate 1 Si–Cl bond opened.", "structure_from": "r²SCAN+rVV10 in our DFT code relaxed it, after a search with a learned potential. That search was for the whole adsorbate and met this product on the way, so other products may lie lower, and the barrier to it wasn't calculated. In that functional it lies at -3.00 eV from the clean slab and the free adsorbate.", "series": ["Core levels of the products of the adsorption of the methylchlorosilanes on bare monoclinic HfO₂(-111), changing the number of Cl", "Core levels of the products of the adsorption of SiMeCl3 on bare oxides, changing the oxide", "Core levels of the products of the adsorption of SiMeCl3 on monoclinic HfO₂(-111), changing how the surface is ended"], "slab": "The slab was cut from the bulk crystal, with 3 trilayers, of which the lowest is held. Its back is bare and relaxed. Here its cell has 72 O, 36 Hf, Si, C, 3 H and 3 Cl in all, on 1.31 nm², which makes 0.76 of the added species per nm².", "definition": "A binding energy is the energy that takes one electron out of that atom's core shell, with the other electrons relaxed and the nuclei held, as in the main line of an X-ray photoelectron spectrum (XPS). It counts from the clean face's vacuum level, with the substrate's own lines held where they are on the clean face, as spectra are aligned in practice. A measured spectrum counts from the sample's Fermi level, and so lies several eV lower, so it's the distances between the lines here, the substrate's included, that compare with one. A shift is this line less the other, so that a positive one is a higher binding energy. Its initial-state part is the change in the depth of the shell's Kohn–Sham level without a hole, and its final-state part is the rest, which is negative where the hole is better screened. Satellites, multiplets and vibrations are left out.", "method": "Plane-wave PAW DFT in VASP 6.6.1, in r²SCAN, HSE06 and PBEsol, all on that one structure, with a cutoff of 450 eV, real-space projectors, Gaussian smearing of 0.05 eV, the Γ point, and the Coulomb kernel cut off across the vacuum. The PAW files are O, Hf_sv_GW, Si_GW, C, H and Cl_GW. Each energy is the difference of two self-consistent total energies, with and without the hole (ΔSCF). The hole is spherical and has no spin, and the rest of the core is frozen. The runs have no spin. The electron leaves the slab. Our own classical correction turns the thin slab, with a hole in every cell, into a thick solid with one hole. It treats the hole as a charge in a layered dielectric (after Komsa and Pasquarello, Phys. Rev. Lett. 110, 095505, 2013), whose permittivity is the slab's own answer to a field in r²SCAN. With a hole the bands' fillings are held, with few or no empty bands, so VASP's warnings of too few bands and of their order are expected. The energy is minimised until a step gains under 3 meV, or for at most 16 steps (twice, if those still gain over 30), in PBEsol from the ground state's orbitals, and then in each other functional from the last one's. That aims at the state which grows out of the ground state, though where the hole pulls an empty level down, electrons can drift into it. Charges are Bader's, from critic2, and count the hole's own. They're only a rough guide to a shift, since a hole makes its atom's basin swell, and the border between two atoms of one element moves easily. So a species' gain of Bader electrons overstates what the hole draws from the slab, most of all where its atom is bonded to the surface. A bond here is a distance within about 0.4 Å of the sum of two covalent radii. For H that is 0.3 Å, so a line's fragment may be named without an H that bridges to the surface.", "scale": "The calculation gives only differences, so each functional is made to match one measured line of each element, which no shift depends on: Si 2p3/2 at 107.1 eV in SiH4 gas (our estimate from the 107.3 eV that Ozaki et al., 2016 give for Si 2p, which we take for the doublet's centre); Cl 2p3/2 at 207.39 eV in HCl gas (as given by Beach, 1985); C 1s at 290.84 eV in CH4 gas (as given by Wang and Chong, 2025); Hf 4f7/2 at 14.2 eV from the Fermi level in hafnium (as given by the X-Ray Data Booklet), with HSE06 made to match r²SCAN on HfCl4 gas instead; O 1s at 539.9 eV in H2O gas (as given by Ozaki et al., 2016). ", "known_errors": "Our lab check was on OH, water and small molecules on oxides, half of them on TiO₂. r²SCAN missed 14 measured shifts between two lines of one element in one sample by 0.30 eV on average, or 11% of their mean size (HSE06 by 0.31 eV and PBEsol by 0.29 eV), and by 1.1 at most, and had the right sign in 14 of the 14 of 0.2 eV or more. It missed 4 distances between lines of unlike elements by 0.34 eV on average, or 0.16% (HSE06 by 0.26 eV and PBEsol by 0.53 eV), and by 0.5 at most. That met our own marks. It had no case like this one, with such a species on this sort of substrate, so these values' errors may be larger. A transition metal's own line in a compound is less sure: r²SCAN missed 6 measured shifts of Ti, Cr, Fe and Co between gases by 0.45 eV on average, or 18% (HSE06 by 0.30 eV). The scale of Hf is set in a metallic crystal, and carries over to other materials less well. On such scales r²SCAN's binding energies of gases were off from measurements by -0.1 to +0.1 eV for Sn, -1.2 to -0.3 eV for Ti, -1.1 to -0.3 eV for Cr, +0.3 to +0.4 eV for Fe and +0.2 to +0.9 eV for Co (at most 0.3%), and no other element was tested. A distance between such a line and another element's has that error too, and shifts between like compounds should be surer. On the molecules by which we chose the PAW files, r²SCAN's shifts differed on average from those of all-electron PySCF, whose whole core relaxes, by 0.18 eV for Si (7%; 6 molecules; 0.11 eV in the final-state part alone), 0.09 eV for Cl (3%; 7 molecules; 0.03 eV in the final-state part alone), 0.05 eV for C (1%; 10 molecules; 0.03 eV in the final-state part alone), 0.04 eV for Hf (2%; 3 molecules; 0.25 eV in the final-state part alone) and 0.03 eV for O (2%; 8 molecules; 0.05 eV in the final-state part alone). In tests on a few insulators and semiconductors, a line moved by 0.03 eV on average and 0.16 at most with the holes twice as far apart, at the same coverage (21 holes, in PBEsol); by 0.03 eV on average and 0.10 at most with a thicker slab (9 holes, in PBEsol); by 0.01 eV on average and 0.08 at most with a finer k-mesh (15 holes, in PBEsol); by 0.03 eV on average and 0.13 at most with a cutoff of 600 eV and exact projectors (9 holes, in r²SCAN). Between our thin slabs of one compound, the distance of the substrate's own lines from each other varies by up to about 0.4 eV (0.7 in SrTiO₃). No shift of a surface species from a free molecule was checked against measurements, and such a one also has the error of the face's vacuum level. The lines are for this coverage, and include the field of the species in the other cells. In three PBEsol tests outside metals, a quarter of the coverage moved a line by 0.14 to 0.37 eV, or 14 to 27% of the species' change to the vacuum level. A line also depends on its structure: bonds 0.02 Å shorter moved one molecule's Hf 4f by 0.22 eV.", "substrate": {"about": "Its own lines are of a hole on one atom near the clean slab's middle, which is only 4 Å under its outermost atoms, moved by their initial-state shifts to the mean of that element's atoms there.", "binding_energy_eV": {"Hf 4f7/2": {"r²SCAN": 21.57, "HSE06": 21.54, "PBEsol": 21.24}, "O 1s": {"r²SCAN": 535.48, "HSE06": 535.48, "PBEsol": 535.65}}, "standard_deviation_of_those_atoms'_levels_in_r²SCAN_eV": {"Hf": 0.1, "O": 0.33}, "electronic_permittivity_in_the_slab's_middle_in_r²SCAN": 4.5, "change_of_the_vacuum_level_from_the_clean_face's_in_r²SCAN_eV": -0.33}, "lines": [{"line": "Si 2p3/2", "atom": "Si1", "which_is": "Si in CH3Cl2Si, bonded to C and 2 Cl, and to O of the surface", "atoms_like_it_with_itself": 1, "bond_lengths_ang": {"C": [1.83], "Cl": [2.09, 2.11], "surface O": [1.61]}, "height_over_the_clean_face's_outermost_heavy_atom_ang": 1.6, "binding_energy_eV": {"r²SCAN": 108.26, "HSE06": 108.36, "PBEsol": 108.09}, "shifts": [{"from": "free SiMeCl3's Si bonded to C and 3 Cl", "eV": {"r²SCAN": -0.89, "HSE06": -0.86, "PBEsol": -0.92}, "initial-state_part_in_r²SCAN_eV": 0.17, "final-state_part_in_r²SCAN_eV": -1.06}], "in_r²SCAN": {"bader_charge_without_and_with_the_hole_e": [2.92, 2.41], "species'_gain_of_bader_electrons_with_the_hole": 0.31, "correction_for_the_hole's_images_already_included_eV": 2.64}}, {"line": "Cl 2p3/2", "atom": "Cl2", "which_is": "Cl, bonded to 2 Hf of the surface", "atoms_like_it_with_itself": 1, "bond_lengths_ang": {"surface Hf": [2.61, 2.92]}, "height_over_the_clean_face's_outermost_heavy_atom_ang": 0.9, "binding_energy_eV": {"r²SCAN": 203.58, "HSE06": 203.58, "PBEsol": 203.64}, "shifts": [{"from": "free SiMeCl3's Cl bonded to Si", "eV": {"r²SCAN": -2.7, "HSE06": -2.7, "PBEsol": -2.62}, "initial-state_part_in_r²SCAN_eV": -1.02, "final-state_part_in_r²SCAN_eV": -1.68}], "in_r²SCAN": {"bader_charge_without_and_with_the_hole_e": [-0.72, 0.01], "species'_gain_of_bader_electrons_with_the_hole": 0.23, "correction_for_the_hole's_images_already_included_eV": 2.46}}, {"line": "C 1s", "atom": "C3", "which_is": "C in CH3Cl2Si, bonded to 3 H and Si", "atoms_like_it_with_itself": 1, "bond_lengths_ang": {"H": [1.09, 1.09, 1.09], "Si": [1.83]}, "height_over_the_clean_face's_outermost_heavy_atom_ang": 3.0, "binding_energy_eV": {"r²SCAN": 290.14, "HSE06": 290.2, "PBEsol": 290.17}, "shifts": [{"from": "free SiMeCl3's C bonded to 3 H and Si", "eV": {"r²SCAN": -0.75, "HSE06": -0.73, "PBEsol": -0.76}, "initial-state_part_in_r²SCAN_eV": 0.25, "final-state_part_in_r²SCAN_eV": -1.0}], "in_r²SCAN": {"bader_charge_without_and_with_the_hole_e": [-0.8, -1.45], "species'_gain_of_bader_electrons_with_the_hole": 0.15, "correction_for_the_hole's_images_already_included_eV": 2.83}}, {"line": "Cl 2p3/2", "atom": "Cl4", "which_is": "Cl in CH3Cl2Si, bonded to Si, and to Hf of the surface", "atoms_like_it_with_itself": 2, "bond_lengths_ang": {"Si": [2.09], "surface Hf": [3.0]}, "height_over_the_clean_face's_outermost_heavy_atom_ang": 1.7, "binding_energy_eV": {"r²SCAN": 205.58, "HSE06": 205.59, "PBEsol": 205.53}, "shifts": [{"from": "free SiMeCl3's Cl bonded to Si", "eV": {"r²SCAN": -0.7, "HSE06": -0.68, "PBEsol": -0.74}, "initial-state_part_in_r²SCAN_eV": 0.63, "final-state_part_in_r²SCAN_eV": -1.33}], "in_r²SCAN": {"bader_charge_without_and_with_the_hole_e": [-0.74, 0.0], "species'_gain_of_bader_electrons_with_the_hole": 0.17, "range_of_the_like_atoms'_initial-state_shifts_from_this_one_eV": [0.0, 0.06], "correction_for_the_hole's_images_already_included_eV": 2.62}}, {"line": "Hf 4f7/2", "atom": "Hf5", "which_is": "surface Hf bonded to 6 O, and to Cl of the species", "atoms_like_it_with_itself": 4, "bond_lengths_ang": {"O": [2.05, 2.12, 2.14, 2.17, 2.19, 2.19], "species Cl": [2.61]}, "height_over_the_clean_face's_outermost_heavy_atom_ang": -1.3, "binding_energy_eV": {"r²SCAN": 21.71, "HSE06": 21.69, "PBEsol": 21.37}, "shifts": [{"from": "the substrate's own line", "eV": {"r²SCAN": 0.14, "HSE06": 0.15, "PBEsol": 0.13}, "initial-state_part_in_r²SCAN_eV": 0.11, "final-state_part_in_r²SCAN_eV": 0.03}], "in_r²SCAN": {"bader_charge_without_and_with_the_hole_e": [2.62, 2.74], "range_of_the_like_atoms'_initial-state_shifts_from_this_one_eV": [-0.26, 0.2], "correction_for_the_hole's_images_already_included_eV": 2.25}}, {"line": "O 1s", "atom": "O6", "which_is": "surface O bonded to 2 Hf, and to Si of the species", "atoms_like_it_with_itself": 1, "bond_lengths_ang": {"Hf": [2.18, 2.26], "species Si": [1.61]}, "height_over_the_clean_face's_outermost_heavy_atom_ang": 0.1, "binding_energy_eV": {"r²SCAN": 536.9, "HSE06": 536.88, "PBEsol": 536.94}, "shifts": [{"from": "the substrate's own line", "eV": {"r²SCAN": 1.41, "HSE06": 1.4, "PBEsol": 1.29}, "initial-state_part_in_r²SCAN_eV": 0.7, "final-state_part_in_r²SCAN_eV": 0.71}], "in_r²SCAN": {"bader_charge_without_and_with_the_hole_e": [-1.51, -0.89], "correction_for_the_hole's_images_already_included_eV": 2.46}}], "agreement_of_the_functionals": {"shifts_whose_sign_they_agree_on": 6, "shifts_whose_sign_they_disagree_on": 0, "their_mean_span": "0.06 eV, or 6% of the shifts' mean size"}, "clean_face's_top_atoms'_binding_energies_in_r²SCAN_eV": ["O bonded to 2 Hf, 0.0 Å deep: 534.35", "Hf bonded to 6 O, 1.4 Å deep: 21.67", "O bonded to 3 Hf, 0.5 Å deep: 535.17", "Hf bonded to 7 O, 1.4 Å deep: 21.33", "O bonded to 4 Hf, 2.2 Å deep: 535.37", "O bonded to 3 Hf, 1.0 Å deep: 535.04", "O bonded to 3 Hf, 2.5 Å deep: 535.28"], "structure": {"about": "In Å, with z along the outward normal. The atoms with lines are numbered, and the rest of the species and the slab's nearest atoms follow.", "cell_ang": [[11.87, 0.0, 0.0], [-4.945, 11.033, 0.0], [0.0, 0.0, 23.0]], "atoms": ["Si1 0.00 0.00 0.00", "Cl2 2.20 -2.53 -0.68", "C3 1.22 0.16 1.35", "Cl4 -0.98 -1.84 0.11", "Hf5 1.50 -3.63 -2.95", "O6 0.45 0.42 -1.48", "H 1.61 1.18 1.36", "H 2.04 -0.54 1.20", "H 0.75 -0.05 2.32", "Cl -1.51 1.44 0.33", "O -0.43 -4.15 -2.52", "O 1.84 -5.64 -3.54", "O 2.71 -2.06 -3.76", "O 3.54 -4.18 -2.44", "Hf 1.63 -0.28 -3.18", "O 1.08 -3.73 -5.09", "O 0.29 -1.81 -3.02", "Hf -1.19 1.55 -2.55", "O -0.10 0.78 -4.05", "O 0.25 3.09 -2.46", "O -2.26 -0.32 -2.22", "Hf 4.52 -2.20 -2.42", "O 3.40 -0.22 -2.11", "Hf -1.67 -2.42 -2.76", "O 2.72 -7.65 -2.11", "O 2.54 1.69 -3.57", "Hf 2.21 -5.56 -5.62", "Hf 2.38 -2.15 -5.89", "O 3.50 -3.99 -5.81", "Hf 3.96 -6.13 -2.80", "O -2.88 -3.98 -2.06"]}, "run_times": ["the ground state of a slab in VASP, in PBEsol and then r²SCAN and then HSE06, with its answer to a field (116 atoms): 2,829 s on 16 vCPUs (AMD EPYC).", "a core hole of a slab in VASP, in PBEsol and then r²SCAN and then HSE06, 6 runs (116 atoms): 1,494 to 2,374 s each on 16 vCPUs (AMD EPYC)."]}